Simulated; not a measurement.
{"material": "amorphous SiO₂/largely crystalline HfO₂ with an oxide layer of 50% Dy and 50% Mg", "family": "dipole layers between amorphous silica and largely crystalline hafnia", "design": {"dopant": "Mg", "codopant": "Dy", "share": 50}, "added_cations_1e14_per_cm2": {"Dy": 3.63, "Mg": 3.63}, "method": "Learned potentials made this structure. NEP89 quenched the two films, and PET-MAD relaxed them, and then, with every mass set to 25 u, melted the middle of the stack at 5000 K, held it at 3200 K for 4.5 ps, cooled it to 1400 K in 9 ps and then to 100 K, and relaxed it. r²SCAN in our DFT code at 500 eV (PAW, Γ point, dipole correction) then relaxed it for up to 12 steps, towards 0.12 eV/Å. Atoms tagged 0 stayed where the potentials put them, and those tagged 2 moved as one body. The undoped stacks' and crystalline oxides' values were calculated beforehand in our DFT code, with the same PAW files. A threshold shift is the vacuum step of a blank, which is the same stack with a layer of HfO₂, less this stack's. The learned potential is poor for open 4f shells, so it melted Y in place of Dy, and only the DFT relaxation tells the two apart. There Dy is trivalent, with its 4f electrons held in the core, so their levels are left out of the gap.", "check_against_measurements": "This method missed its check: for six elements, differences between mean shifts were 0.32 V off, where 0.25 was allowed and predicting no change gives 0.44. That supports a large change's direction, and not its size. The other quantities are unchecked. Measured with Dy alone, in other stacks: about −0.25 V from a 1 nm cap, of which an unknown share reached the interface (Van Elshocht et al., Journal of Vacuum Science and Technology B 27, 209, 2009).", "limits": "There is no silicon channel, gate metal or fixed charge, and the layer was put at the interface by hand. The potentials have no explicit long-range electrostatics. PET-MAD's energies favour large dipoles more than r²SCAN's do, so it probably exaggerates differences between layers. The slab's free faces can set its gap. The melt's height is fixed by an assumed volume for each oxide, which the added thickness mostly repeats.", "note": "This is one small glass. Its step scatters from glass to glass by 0.6 to 1.2 V, depending on the layer, so only the mean of many is a prediction. A state's shares are as our DFT code divides it among the atoms, and another division would give other shares.", "caution": "Some of these results are doubtful; see the notes after them.", "zero_of_the_shifts": "The blank only adds HfO₂ to HfO₂, which should shift nothing, yet its vacuum step lies 0.26 ± 0.05 V from that of the stack with no layer, for an unknown cause. So the zero of these shifts is unsure by about that much, and those from the blank were mostly more negative than the measured ones.", "threshold_shift_of_all_cells_V": {"mean": -0.388, "standard_error": 0.078, "cells": 128, "mean_from_the_stack_with_no_layer": -0.124}, "r2SCAN": {"vacuum_step_hafnia_less_silica_eV": -1.61, "slab_gap_eV": 3.831, "highest_filled_state_shares": {"O": 0.94, "Si": 0.04, "Hf": 0.0, "Dy": 0.02, "Mg": 0.0}, "lowest_empty_state_shares": {"O": 0.49, "Si": 0.02, "Hf": 0.21, "Dy": 0.21, "Mg": 0.08}, "threshold_shift_V": 0.641, "largest_force_left_eV_per_angstrom": 0.077, "dopants": {"Dy": {"effective_coordination_number": 4.86, "oxygen_bond_angstrom": 2.233, "share_of_its_oxygens_on_Si": 0.65, "share_of_its_oxygens_on_Hf": 0.47}, "Mg": {"effective_coordination_number": 4.46, "oxygen_bond_angstrom": 2.034, "share_of_its_oxygens_on_Si": 0.56, "share_of_its_oxygens_on_Hf": 0.61}}, "Si_O_Si_bridges": 40, "oxygens_on_one_Si": 17, "O_O_bonds": 0}, "structure_from_the_learned_potentials": {"cell_angstrom": [10.5, 10.5, 29.0], "elements": "O O O Si O O Si O O Si Si Si O O Si Si O Si O Si O Si Si Si O O Si O Si O O O Si Si O O Si O O Si O O Si O O O O O O O O O O Si O Si Si O O Si O O O O O O O O Si O O O O Hf Hf O O O O O O O O Hf Hf O O Hf O O O Hf O O O O Hf Hf O O O O Hf O Hf O O O Hf O Hf Hf O O O O O Hf Hf Hf O O O Hf Hf O O Hf O Hf O O O Hf O Hf O O O O Hf O Hf O O O Dy Mg Mg O Mg O Dy O O O Mg Dy Dy O O O", "tags": "011011110011110001000010000011011101011110111101000011001110011110001010212112212221211212111111112222111222212212111221122122111222221121122211111111111111111111", "positions_angstrom": [[9.99, 1.163, 5.568], [0.101, 0.49, 10.147], [3.829, 0.092, 14.984], [6.334, 0.602, 7.358], [10.106, 8.497, 9.581], [7.58, 4.595, 13.6], [8.288, 4.095, 12.2], [9.851, 9.105, 12.217], [8.33, 4.993, 8.06], [7.31, 4.896, 9.324], [10.148, 1.943, 9.516], [5.084, 7.53, 12.543], [6.134, 8.399, 11.33], [0.243, 3.042, 10.542], [10.016, 8.405, 7.948], [2.273, 7.023, 7.178], [2.165, 5.665, 6.28], [0.425, 7.252, 16.144], [5.89, 4.426, 8.644], [10.462, 2.546, 6.357], [2.137, 4.033, 8.349], [7.879, 7.685, 6.134], [5.597, 7.481, 9.997], [8.198, 4.75, 6.444], [9.816, 9.944, 7.448], [5.176, 10.099, 6.806], [4.969, 8.501, 7.028], [7.59, 0.715, 6.339], [5.732, 1.398, 12.584], [6.84, 6.473, 9.668], [8.616, 7.689, 7.572], [8.242, 10.153, 10.822], [0.571, 4.333, 11.497], [9.828, 9.652, 10.695], [2.608, 6.528, 8.703], [7.571, 4.242, 10.757], [9.007, 10.452, 6.122], [1.574, 4.087, 12.768], [3.574, 4.399, 10.364], [7.447, 0.839, 10.044], [4.256, 0.708, 12.508], [3.49, 7.952, 6.583], [6.25, 7.783, 15.359], [9.785, 3.87, 15.048], [8.506, 1.967, 9.573], [6.76, 0.511, 13.526], [8.546, 9.016, 5.371], [9.679, 4.94, 12.104], [6.987, 0.029, 8.723], [0.841, 7.789, 7.227], [8.214, 6.169, 5.601], [1.482, 3.083, 5.996], [4.469, 6.866, 11.036], [4.303, 9.867, 16.33], [6.249, 7.796, 6.29], [5.566, 3.624, 7.245], [2.454, 5.121, 9.511], [7.28, 8.822, 16.07], [6.286, 1.344, 11.023], [2.477, 4.132, 6.764], [10.492, 2.224, 7.94], [8.62, 2.54, 12.508], [6.436, 8.014, 13.727], [3.964, 8.638, 13.036], [5.534, 2.937, 13.046], [5.664, 2.043, 7.558], [4.088, 3.887, 6.617], [4.992, 8.235, 8.616], [3.45, 10.134, 13.432], [6.736, 4.058, 6.197], [1.184, 5.436, 10.497], [9.41, 3.754, 6.014], [3.682, 0.383, 21.615], [9.344, 0.445, 19.481], [2.269, 5.64, 22.1], [10.248, 2.175, 19.913], [2.545, 9.246, 19.946], [8.89, 2.142, 23.58], [8.892, 9.137, 23.581], [2.606, 5.524, 19.974], [1.154, 0.391, 21.815], [6.405, 3.892, 21.815], [0.832, 9.141, 23.627], [6.593, 5.681, 18.266], [10.186, 0.39, 23.207], [10.379, 5.685, 19.787], [5.09, 1.988, 19.145], [2.27, 9.14, 22.101], [3.216, 10.103, 17.57], [8.891, 5.642, 23.582], [7.933, 7.328, 18.088], [9.235, 3.901, 19.519], [7.734, 2.212, 19.849], [7.856, 9.157, 19.948], [5.084, 5.525, 19.648], [2.656, 2.071, 19.915], [4.016, 7.367, 19.511], [6.77, 2.3, 17.998], [8.933, 7.385, 21.623], [3.64, 9.138, 23.573], [8.934, 0.386, 21.624], [0.832, 2.141, 23.628], [1.355, 9.129, 18.19], [5.476, 7.412, 18.099], [8.595, 2.425, 14.488], [6.406, 0.393, 21.815], [3.68, 3.887, 21.617], [1.152, 3.89, 21.812], [4.933, 7.39, 23.202], [0.038, 7.276, 17.759], [7.522, 9.141, 22.108], [2.268, 2.141, 22.1], [7.788, 5.627, 19.981], [6.08, 2.14, 23.628], [7.912, 4.004, 17.954], [0.135, 3.914, 18.003], [9.22, 0.614, 14.906], [4.933, 0.389, 23.201], [10.186, 3.89, 23.206], [1.366, 5.518, 18.345], [2.628, 3.892, 17.889], [1.155, 7.39, 21.814], [6.407, 7.392, 21.817], [3.966, 3.806, 19.344], [4.933, 3.89, 23.201], [6.08, 5.64, 23.629], [4.754, 8.354, 15.828], [6.765, 9.061, 18.228], [5.442, 4.009, 17.552], [7.52, 2.141, 22.107], [3.638, 2.138, 23.571], [3.64, 5.642, 23.572], [0.833, 5.639, 23.627], [10.186, 7.389, 23.206], [1.866, 10.28, 13.358], [9.235, 7.356, 19.568], [3.682, 7.386, 21.616], [5.166, 9.32, 19.589], [9.81, 7.245, 14.992], [8.931, 3.889, 21.624], [7.521, 5.641, 22.109], [6.08, 9.142, 23.628], [3.888, 0.347, 19.53], [2.566, 7.337, 18.179], [7.939, 0.449, 17.926], [3.59, 4.002, 14.693], [0.105, 9.562, 14.202], [7.237, 0.229, 15.628], [8.684, 5.655, 14.821], [6.659, 6.216, 15.81], [1.194, 2.328, 18.587], [5.619, 0.089, 17.005], [1.542, 4.048, 15.056], [10.352, 9.074, 19.602], [4.916, 6.085, 13.356], [1.137, 8.722, 16.063], [7.427, 9.346, 12.491], [5.636, 4.238, 15.069], [3.891, 4.412, 12.407], [1.337, 5.909, 16.127], [0.538, 0.486, 18.12], [7.027, 2.353, 15.809]]}, "structure_after_r2SCAN": {"cell_angstrom": [10.5, 10.5, 29.0], "elements": "O O O Si O O Si O O Si Si Si O O Si Si O Si O Si O Si Si Si O O Si O Si O O O Si Si O O Si O O Si O O Si O O O O O O O O O O Si O Si Si O O Si O O O O O O O O Si O O O O Hf Hf O O O O O O O O Hf Hf O O Hf O O O Hf O O O O Hf Hf O O O O Hf O Hf O O O Hf O Hf Hf O O O O O Hf Hf Hf O O O Hf Hf O O Hf O Hf O O O Hf O Hf O O O O Hf O Hf O O O Dy Mg Mg O Mg O Dy O O O Mg Dy Dy O O O", "tags": "011011110011110001000010000011011101011110111101000011001110011110001010212112212221211212111111112222111222212212111221122122111222221121122211111111111111111111", "positions_angstrom": [[9.99, 1.163, 5.568], [0.223, 0.476, 10.105], [4.194, 0.026, 14.785], [6.334, 0.602, 7.358], [10.186, 8.456, 9.562], [7.809, 4.446, 13.525], [8.449, 4.005, 12.088], [9.955, 9.077, 12.147], [8.33, 4.993, 8.06], [7.31, 4.896, 9.324], [10.247, 1.937, 9.511], [5.267, 7.412, 12.465], [6.204, 8.407, 11.218], [0.38, 3.022, 10.522], [10.016, 8.405, 7.948], [2.273, 7.023, 7.178], [2.165, 5.665, 6.28], [1.007, 7.135, 15.82], [5.89, 4.426, 8.644], [10.462, 2.546, 6.357], [2.137, 4.033, 8.349], [7.879, 7.685, 6.134], [5.652, 7.479, 9.944], [8.198, 4.75, 6.444], [9.816, 9.944, 7.448], [5.176, 10.099, 6.806], [4.969, 8.501, 7.028], [7.59, 0.715, 6.339], [5.912, 1.302, 12.477], [6.895, 6.475, 9.628], [8.616, 7.689, 7.572], [8.364, 10.124, 10.719], [0.738, 4.274, 11.513], [9.946, 9.644, 10.636], [2.608, 6.528, 8.703], [7.638, 4.234, 10.73], [9.007, 10.452, 6.122], [1.749, 3.957, 12.752], [3.669, 4.37, 10.299], [7.563, 0.828, 9.984], [4.457, 0.588, 12.313], [3.49, 7.952, 6.583], [6.685, 7.656, 15.126], [10.132, 3.854, 14.831], [8.61, 1.962, 9.545], [6.948, 0.36, 13.347], [8.546, 9.016, 5.371], [9.821, 4.898, 12.078], [6.987, 0.029, 8.723], [0.841, 7.789, 7.227], [8.214, 6.169, 5.601], [1.482, 3.083, 5.996], [4.59, 6.784, 10.996], [4.817, 9.79, 16.055], [6.249, 7.796, 6.29], [5.566, 3.624, 7.245], [2.524, 5.108, 9.5], [7.776, 8.724, 15.7], [6.424, 1.387, 10.928], [2.477, 4.132, 6.764], [10.492, 2.224, 7.94], [8.825, 2.454, 12.327], [6.746, 7.816, 13.489], [4.168, 8.514, 13.003], [5.728, 2.822, 12.983], [5.664, 2.043, 7.558], [4.088, 3.887, 6.617], [4.992, 8.235, 8.616], [3.691, 10.038, 13.281], [6.736, 4.058, 6.197], [1.317, 5.426, 10.556], [9.41, 3.754, 6.014], [4.444, 0.266, 21.236], [10.024, 0.344, 19.098], [3.032, 5.523, 21.721], [10.968, 2.076, 19.509], [3.26, 9.1, 19.594], [9.652, 2.024, 23.2], [9.654, 9.02, 23.202], [3.336, 5.435, 19.598], [1.916, 0.273, 21.436], [7.168, 3.774, 21.436], [1.594, 9.024, 23.248], [7.266, 5.591, 17.915], [10.948, 0.272, 22.828], [11.095, 5.532, 19.399], [5.798, 1.892, 18.869], [3.032, 9.022, 21.721], [3.783, 10.044, 17.309], [9.653, 5.524, 23.203], [8.603, 7.242, 17.699], [9.95, 3.779, 19.109], [8.482, 2.089, 19.495], [8.569, 9.034, 19.575], [5.8, 5.445, 19.321], [3.358, 1.95, 19.543], [4.693, 7.279, 19.144], [7.417, 2.191, 17.691], [9.696, 7.267, 21.243], [4.402, 9.02, 23.194], [9.696, 0.268, 21.245], [1.594, 2.024, 23.249], [1.997, 9.01, 17.857], [6.142, 7.32, 17.753], [8.969, 2.408, 14.301], [7.168, 0.275, 21.435], [4.443, 3.77, 21.238], [1.915, 3.773, 21.433], [5.696, 7.273, 22.823], [0.695, 7.159, 17.449], [8.284, 9.024, 21.728], [3.03, 2.024, 21.72], [8.526, 5.529, 19.593], [6.842, 2.023, 23.249], [8.563, 3.883, 17.594], [0.837, 3.776, 17.509], [9.588, 0.591, 14.682], [5.695, 0.272, 22.821], [10.948, 3.772, 22.827], [2.07, 5.432, 17.995], [3.296, 3.79, 17.558], [1.917, 7.272, 21.435], [7.169, 7.274, 21.438], [4.672, 3.722, 18.993], [5.696, 3.772, 22.822], [6.842, 5.522, 23.25], [5.22, 8.272, 15.599], [7.429, 8.968, 17.883], [6.052, 3.916, 17.284], [8.282, 2.024, 21.728], [4.401, 2.021, 23.191], [4.403, 5.524, 23.192], [1.596, 5.522, 23.247], [10.948, 7.272, 22.827], [2.111, 10.222, 13.22], [9.914, 7.237, 19.183], [4.445, 7.268, 21.236], [5.868, 9.22, 19.244], [10.316, 7.136, 14.748], [9.693, 3.771, 21.245], [8.283, 5.524, 21.73], [6.842, 9.025, 23.249], [4.596, 0.248, 19.172], [3.237, 7.226, 17.801], [8.544, 0.336, 17.581], [3.866, 3.818, 14.578], [0.375, 9.456, 14.059], [7.626, 0.148, 15.276], [9.126, 5.592, 14.484], [7.124, 6.117, 15.579], [1.908, 2.188, 18.209], [6.151, -0.009, 16.706], [1.857, 3.786, 15.111], [11.043, 8.967, 19.274], [5.134, 5.956, 13.282], [1.701, 8.608, 15.739], [7.621, 9.222, 12.326], [5.926, 4.147, 14.894], [4.049, 4.29, 12.349], [1.93, 5.81, 15.788], [1.154, 0.364, 17.717], [7.419, 2.239, 15.567]]}, "notes_on_the_results": {"known_limit": "Where our DFT code holds a lanthanide's 4f shell in the core, it uses pslibrary's PAW files with an added f projector. That projector was set by agreement with VASP, so a repeat in VASP isn't wholly independent. "}, "run_times": ["melt and quench of 2 cells with the learned potential PET-MAD, 64 runs (162 atoms): 2,444 to 7,464 s each on 4 vCPUs (AMD EPYC, Intel Xeon).", "r²SCAN relaxation in our DFT code, 128 runs (162 atoms): 111 to 1,557 s each on 16 vCPUs (AMD EPYC, Intel Xeon).", "HSE06 single point in our DFT code, 4 runs (162 atoms): 434 to 1,188 s each on 16 vCPUs (AMD EPYC, Intel Xeon)."]}